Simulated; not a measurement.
{"formula": "YbBrCl2", "space_group": "C2/m", "property": "electric field gradients and quadrupole couplings", "method": {"name": "r²SCAN+rVV10", "program": "dft", "known_error": "In our tests on 74 crystals, none a known magnet or with a U, 83 quadrupole couplings lay typically 10% from the measured ones, but small ones can be far off, and in four salts with nearly degenerate d orbitals Fe's Mössbauer splittings were mostly 1.6 to 3 times too large."}, "notes": ["The gradients are for atoms at rest. Vzz is the tensor's principal value of largest size. A coupling is the size of eQVzz/h, for the isotope's tabulated quadrupole moment Q (Stone, IAEA, INDC(NDS)-0833, 2021).", "Spin–orbit coupling is left out, which can move the gradients at and beside Yb. In our tests it moved some heavy elements' by next to nothing, and Bi's in Bi₂Se₃ by over half.", "The gradients are those of the magnetic state, whose order, uneven filling of the orbitals or slight distortion can give a site a gradient or an asymmetry that the structure's symmetry forbids. Where it makes a site's atoms differ, the largest is given. An NQR line leaves out the hyperfine field of that order, which would split it.", "The remaining notes are on the crystal's structure and ground state.", "r²SCAN binds trivalent Yb too weakly, by about 0.6 eV for each Yb atom beyond its usual error, and divalent YbCl₂ by 0.4, in our tests against measurement. It also puts Yb's filled 4f levels too high, which narrows the gap of a compound of divalent Yb or closes it.", "Beside the open 4f shell of trivalent Ce, Eu or Yb, the gap in r²SCAN+rVV10 usually opens at the 4f levels, and was 4 to 8 times too narrow in our tests on five oxides.", "r²SCAN+rVV10 can choose the wrong magnetic order, or give one to a crystal that really has none."], "caution": "The crystal's structure or ground state is in some doubt; see the notes after the results.", "structure": {"cell": {"a": 6.732, "b": 12.005, "c": 6.282, "beta": 109.72}, "sites": [["Yb", "4g", 0, 0.1692, 0], ["Br", "4i", 0.2383, 0, 0.2605], ["Cl", "8j", 0.2481, 0.1787, 0.76]], "relaxed_in": "r²SCAN+rVV10", "starting_structure": "a guess, made by putting other elements into another crystal's structure, and relaxing or resizing it with learned potentials"}, "values": {"sites": {"Yb": {"Vzz_1e21_V_per_m2": null}, "Br": {"Vzz_1e21_V_per_m2": -12.5, "asymmetry": 0.36, "isotope": "79Br", "quadrupole_coupling_size_MHz": 93.0, "highest_NQR_line_MHz": 47.5}, "Cl": {"Vzz_1e21_V_per_m2": -4.83, "asymmetry": 0.12, "Vzz_axis": "at 84° to its shortest bond (to Yb)", "isotope": "35Cl", "quadrupole_coupling_size_MHz": 9.54, "highest_NQR_line_MHz": 4.78}}}, "ground_state": {"method": "r²SCAN+rVV10", "program": "dft", "energy_above_hull_meV_per_atom": 0, "magnetic_order": "antiferromagnetic"}, "notes_on_the_results": {"notes": ["In 10²¹ V/m², Vzz comes out as −3.08 (asymmetry 0.20) at Yb. That isn't given as a value, since the f shell may be partly filled, and this calculation can't be relied on for which of its orbitals are filled.", "Among the atoms of Cl, Vzz lies along 2 different directions.", "By Löwdin's projections, Cl's p orbital along the axis of Vzz holds 1.82 electrons, and the two across it 1.78 each on average. These counts move charge from anions to cations, so they compare only between sites with like neighbours, and to about 0.03 electron. In our tests an imbalance of under 0.2 electron followed the gradient poorly.", "The remaining notes are on the crystal's structure and ground state.", "Learned potentials relaxed some other structures of this formula and put them higher, and DFT didn't calculate them, so one may still be lower."]}, "run_times": {"this_property": ["r²SCAN+rVV10 single point with electric field gradients (8 atoms, 180 k-points, spin-polarised): 72 s on 16 vCPUs (Intel Xeon).", "r²SCAN+rVV10 single point (8 atoms, 180 k-points, spin-polarised): 62 s on 16 vCPUs (Intel Xeon).", "Together these used 36 vCPU-minutes."]}}